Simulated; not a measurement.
{"formula": "CsSnBr3", "space_group": "P4/mbm", "property": "relaxed structure and formation energy", "method": {"name": "r²SCAN+rVV10", "program": "dft"}, "notes": ["A learned potential took the relaxation's first steps, and DFT finished it. No distortion of lower symmetry was looked for, except any that an order of spins or orbitals brings, so the crystal may be unstable against one.", "The values with spin–orbit coupling rest on a further run, with no atom moved. All the others leave it out.", "The hull is built from a list of measured and predicted phases of these elements, in the same method. Most of those were relaxed by a learned potential and then loosely by DFT, which in a few left the potential's cell as it was.", "A label such as Br1 counts that element's sites, in the structure's order.", "The formation energy is relative to bcc Cs, grey Sn and solid Br₂.", "With spin–orbit coupling a gap in r²SCAN+rVV10 is usually too narrow, so it needn't be nearer the real one than the gap without."], "caution": "Some of these results are doubtful; see the notes after them.", "values": {"formation_energy_eV_per_atom": -1.355, "energy_above_hull_meV_per_atom": 1, "cohesive_energy_eV_per_atom": 3.09, "band_gap_eV": 0.65, "gap_is_direct": true, "least_direct_gap_eV": 0.65, "density_g_per_cm3": 4.29, "volume_Å3_per_atom": 38.03, "magnetic_order": "none", "formation_energy_with_spin_orbit_eV_per_atom": -1.347, "band_gap_with_spin_orbit_eV": 0.41, "least_direct_gap_with_spin_orbit_eV": 0.41, "dimensions_of_bonding": 3, "is_polar": false, "nearest_neighbours_Å": {"Sn–Br": 2.9, "Cs–Br": 3.72}, "neighbours": {"Cs": "12 Br (4 at 3.72, 4 at 4.03 and 4 at 4.48 Å) [distorted CsBr₁₂ cuboctahedron]", "Sn": "6 Br (4 at 2.90 and 2 at 2.92 Å) [SnBr₆ octahedron]", "Br1": "2 Sn at 2.92 Å (180° apart) and 4 Cs at 4.03 Å", "Br2": "2 Sn at 2.90 Å (158° apart) and 4 Cs (2 at 3.72 and 2 at 4.48 Å)"}, "lowest_mixture_of_other_formulas": [{"formula": "CsSn2Br5", "space_group": "I4/mcm", "share_of_atoms": 0.686, "formation_energy_eV_per_atom": -1.18, "structure_is_from": "the Materials Project"}, {"formula": "Cs4SnBr6", "space_group": "R-3c", "share_of_atoms": 0.314, "formation_energy_eV_per_atom": -1.741, "structure_is_by_analogy": true}], "energy_above_that_mixture_meV_per_atom": 1}, "structure": {"cell": {"a": 8.068, "c": 5.842}, "sites": [["Cs", "2c", 0, 0.5, 0.5], ["Sn", "2a", 0, 0, 0], ["Br", "2b", 0, 0, 0.5], ["Br", "4g", 0.2024, 0.7024, 0]], "relaxed_in": "r²SCAN+rVV10", "before_relaxation": {"source": "a calculated one from the Alexandria database", "space_group": "P4/mbm", "cell": {"a": 8.246, "c": 5.943}, "sites": [["Cs", "2c", 0, 0.5, 0.5], ["Sn", "2a", 0, 0, 0], ["Br", "2b", 0, 0, 0.5], ["Br", "4g", 0.2048, 0.7048, 0]]}}, "notes_on_the_results": {"notes": ["With a gap as narrow as this crystal's, r²SCAN+rVV10 can put the wrong valley lowest, as it does in Ge.", "Through its 6 Br, Sn shares corners with 6 Sn (Sn–Br–Sn 158 to 180°). That count leaves out Cs.", "Another structure of this formula, one from the Materials Project in space group Pnma, lies 1 meV per atom below the crystal, which counts as a tie, and has nearly the same volume.", "Another structure of this formula, one from the Materials Project in space group Pm-3m, lies 5 meV per atom above the crystal, which counts as a tie, and its volume is about 2% larger.", "No moments survive from a start with parallel spins.", "The band gap is direct, at Z.", "At its size, the gap in r²SCAN+rVV10 is typically 20 to 40% too narrow, by our tests, and can be under half the real one."], "on_the_method": {"known_error": "On compounds with a large volume per atom in our tests, it missed measured formation enthalpies by 0.06 eV per atom and volumes by 1.7% on average. Its competing phases and elements may have used any of our builds. Put on one zero, their energies agreed within 0.13 meV per atom in nine of ten, but about one magnetic run in fifty ended in another state."}}, "run_times": {"relaxation_and_ground_state": ["The learned potential PET-MAD, first guess at the structure, which DFT may not use (10 atoms): 12 s on 4 vCPUs (AMD EPYC).", "r²SCAN+rVV10 single point, 2 runs (10 atoms): 9 s (16 k-points) and 12 s (24 k-points, spin-polarised) on 4 vCPUs (Intel Xeon).", "r²SCAN+rVV10 relaxation (10 atoms, 24 k-points, 6 steps): 17 s on 4 vCPUs (Intel Xeon).", "r²SCAN+rVV10 relaxation (10 atoms, 175 k-points, 5 steps): 9 s on 16 vCPUs (AMD EPYC).", "r²SCAN+rVV10 single point with band energies (10 atoms, 24 k-points, bands at 59 k-points): 19 s on 16 vCPUs (Intel Xeon).", "r²SCAN+rVV10 single point with band energies (10 atoms, 24 k-points, bands at 15 k-points): 12 s on 4 vCPUs (Intel Xeon).", "r²SCAN+rVV10+SOC single point with band energies, 2 runs (10 atoms, 16 k-points): 8 s (bands at 8 k-points) and 16 s (with a search for the band edges over many further k-points) on 16 vCPUs (Intel Xeon).", "Together these used 18 vCPU-minutes."]}}